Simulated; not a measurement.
{"formula": "Hf2FeB2", "space_group": "P4/mbm", "property": "relaxed structure and formation energy", "method": {"name": "r²SCAN", "program": "dft", "known_error": "On magnetic metals in our tests, it missed measured formation enthalpies by 0.08 eV per atom and volumes by 2% on average. Its competing phases and elements may have used any of our builds. Put on one zero, their energies agreed within 0.13 meV per atom in nine of ten, but about one magnetic run in fifty ended in another state."}, "notes": ["A learned potential took the relaxation's first steps, and DFT finished it. No distortion of lower symmetry was looked for, except any that an order of spins or orbitals brings, so the crystal may be unstable against one.", "The values with spin–orbit coupling rest on a further run, with no atom moved and the spins started along c. All the others leave it out.", "The hull is built from a list of measured and predicted phases of these elements, in the same method. Most of those were relaxed by a learned potential and then loosely by DFT, which in a few left the potential's cell as it was.", "In our tests the cohesive energies of 22 transition metals missed by 0.4 eV per atom on average, and a compound carries its elements' errors in proportion.", "The states at the Fermi level are averaged over about 0.1 eV.", "The formation energy is relative to hcp Hf, ferromagnetic bcc Fe and α-rhombohedral B.", "Our list of phases has no other structure of this formula, so none was compared.", "r²SCAN puts the magnetic metals Cr, Fe and Co too low in energy beside many of their compounds, so one that has been made can seem unstable, most of all where that element is among its competing phases. In our tests, the formation energies of CoSb, Co₂P, Zr₂Co, HfCo₂, FeGe, FeSi and Cr₃Si lay about 0.1 to 0.2 eV per atom above measured ones, but those of Pt's alloys with Cr or Fe (CrPt₃, FePt, FePt₃ and Fe₃Pt) lay about as far below.", "r²SCAN can give a metal moments that are too large, or that the real one lacks, and can choose the wrong order."], "values": {"formation_energy_eV_per_atom": -0.649, "energy_above_hull_meV_per_atom": 70, "cohesive_energy_eV_per_atom": 6.6, "band_gap_eV": 0.0, "states_at_fermi_level_per_eV_per_atom": 0.32, "unenhanced_sommerfeld_coefficient_mJ_per_K2_per_mol_of_atoms": 0.76, "density_g_per_cm3": 11.83, "volume_Å3_per_atom": 12.2, "magnetic_order": "antiferromagnetic", "kind_of_order_is_decided_in_this_method": true, "net_moment_μB_per_formula_unit": 0.0, "formation_energy_with_spin_orbit_eV_per_atom": -0.654, "band_gap_with_spin_orbit_eV": 0.0, "states_at_fermi_level_with_spin_orbit_per_eV_per_atom": 0.32, "dimensions_of_bonding": 3, "is_polar": false, "nearest_neighbours_Å": {"B–B": 1.83, "Fe–B": 2.44, "Hf–B": 2.46}, "neighbours": {"Hf": "6 B (2 at 2.46 and 4 at 2.47 Å), 4 Fe at 2.77 Å and 7 Hf (1 at 3.10, 4 at 3.11 and 2 at 3.39 Å)", "Fe": "4 B at 2.44 Å and 8 Hf at 2.77 Å", "B": "1 B at 1.83 Å, 2 Fe at 2.44 Å and 6 Hf (2 at 2.46 and 4 at 2.47 Å)"}, "shortest_distances_of_other_pairs_Å": {"Fe–Fe": 3.39}, "lowest_mixture_of_other_formulas": [{"formula": "HfB2", "space_group": "P6/mmm", "share_of_atoms": 0.6, "formation_energy_eV_per_atom": -1.07, "structure_is_from": "the Materials Project"}, {"formula": "HfFe2", "space_group": "Fd-3m", "share_of_atoms": 0.3, "formation_energy_eV_per_atom": -0.256, "structure_is_from": "the Materials Project"}, {"formula": "Hf", "share_of_atoms": 0.1}], "energy_above_that_mixture_meV_per_atom": 70}, "structure": {"cell": {"a": 6, "c": 3.39}, "sites": [["Hf", "4g", 0.1825, 0.6825, 0], ["Fe", "2b", 0, 0, 0.5], ["B", "4h", 0.3924, 0.8924, 0.5]], "relaxed_in": "r²SCAN", "before_relaxation": {"source": "a calculated one from the Alexandria database", "space_group": "P4/mbm", "cell": {"a": 6.004, "c": 3.403}, "sites": [["Hf", "4g", 0.1821, 0.6821, 0], ["Fe", "2b", 0, 0, 0.5], ["B", "4h", 0.3919, 0.8919, 0.5]]}}, "run_times": {"relaxation_and_ground_state": ["The learned potential PET-OMat, first guess at the structure, which DFT may not use (10 atoms): 9 s on 4 vCPUs (AMD EPYC).", "r²SCAN single point, 14 runs: from 15 s (10 atoms, 252 k-points, light settings) to 88 s (10 atoms, 720 k-points, spin-polarised) on 4 vCPUs (Intel Xeon), summing to 10 min.", "r²SCAN single point, 8 runs (spin-polarised): from 17 s (20 atoms, 108 k-points, light settings) to 60 s (20 atoms, 360 k-points) on 16 vCPUs (Intel Xeon), summing to 5.9 min.", "r²SCAN relaxation, 4 runs (spin-polarised): from 12 s (10 atoms, 300 k-points, 6 steps) to 50 s (10 atoms, 720 k-points, 5 steps) on 16 vCPUs (Intel Xeon), summing to 2.0 min.", "r²SCAN single point, 2 runs (20 atoms, 150 k-points, spin-polarised, light settings): 91 to 97 s each on 4 vCPUs (Intel Xeon).", "r²SCAN single point (20 atoms, 162 k-points, spin-polarised, light settings): 41 s on 16 vCPUs (Intel Xeon).", "r²SCAN single point with band energies (20 atoms, 360 k-points, bands at 195 k-points, spin-polarised): 68 s on 16 vCPUs (Intel Xeon).", "r²SCAN single point with density of states (20 atoms, 108 k-points, 864-point k-mesh for the density of states, spin-polarised): 86 s on 16 vCPUs (Intel Xeon).", "r²SCAN+SOC single point with density of states (20 atoms, 108 k-points, 864-point k-mesh for the density of states): 5.1 min on 16 vCPUs (Intel Xeon).", "Together these used 5.2 vCPU-hours."]}}